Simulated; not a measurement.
{"formula": "LaAsSe", "space_group": "P2_1/m", "property": "relaxed structure and formation energy", "method": {"name": "r²SCAN+rVV10", "program": "dft", "known_error": "On compounds with a large volume per atom in our tests, it missed measured formation enthalpies by 0.06 eV per atom and volumes by 1.7% on average. Its competing phases and elements may have used any of our builds. Put on one zero, their energies agreed within 0.13 meV per atom in nine of ten, but about one magnetic run in fifty ended in another state."}, "notes": ["A learned potential took the relaxation's first steps, and DFT finished it. No distortion of lower symmetry was looked for, except any that an order of spins or orbitals brings, so the crystal may be unstable against one.", "The hull is built from a list of measured and predicted phases of these elements, in the same method. Most of those were relaxed by a learned potential and then loosely by DFT, which in a few left the potential's cell as it was.", "The formation energy is relative to double hcp La, grey As and trigonal Se."], "caution": "Some of these results are doubtful; see the notes after them.", "structure": {"cell": {"a": 4.176, "b": 4.039, "c": 9.06, "beta": 91.11}, "sites": [["La", "2e", 0.2377, 0.25, 0.2826], ["As", "2e", 0.6913, 0.25, 0.0063], ["Se", "2e", 0.2553, 0.25, 0.6283]], "relaxed_in": "r²SCAN+rVV10", "before_relaxation": {"source": "a calculated one, made by putting other elements into a structure from the Materials Project or the Crystallography Open Database and relaxing it with the learned potential PET-OMat", "space_group": "P2_1/m", "cell": {"a": 4.172, "b": 4.066, "c": 9.153, "beta": 90.59}, "sites": [["La", "2e", 0.2402, 0.25, 0.283], ["As", "2e", 0.694, 0.25, 0.0054], ["Se", "2e", 0.2547, 0.25, 0.6288]]}}, "values": {"formation_energy_eV_per_atom": -1.8, "energy_above_hull_meV_per_atom": 13, "cohesive_energy_eV_per_atom": 5.13, "band_gap_eV": 0.0, "states_at_fermi_level_per_eV_per_atom": 0.013, "unenhanced_sommerfeld_coefficient_mJ_per_K2_per_mol_of_atoms": 0.03, "density_g_per_cm3": 6.36, "volume_Å3_per_atom": 25.47, "magnetic_order": "none", "dimensions_of_bonding": 3, "is_polar": false, "nearest_neighbours_Å": {"As–As": 2.58, "La–Se": 3.01}, "neighbours": {"La": "5 Se (2 at 3.01, 2 at 3.02 and 1 at 3.13 Å) and 4 As (1 at 3.17, 2 at 3.32 and 1 at 3.35 Å)", "As": "2 As at 2.58 Å (103° apart) and 4 La (1 at 3.17, 2 at 3.32 and 1 at 3.35 Å)", "Se": "5 La (2 at 3.01, 2 at 3.02 and 1 at 3.13 Å)"}, "lowest_mixture_of_other_formulas": [{"formula": "La3AsSe3", "space_group": "P2_13", "share_of_atoms": 0.778, "formation_energy_eV_per_atom": -2.232, "structure_is_by_analogy": true}, {"formula": "As", "share_of_atoms": 0.222}], "energy_above_that_mixture_meV_per_atom": -63}, "notes_on_the_results": {"notes": ["The states at the Fermi level are averaged over about 0.1 eV. The mesh of k-points doesn't resolve so few, so they and the Sommerfeld coefficient are only rough.", "Through its 4 As and 5 Se, La shares faces with 4 La, edges with 8 La, and corners with 4 La.", "The crystal lies 13 meV per atom above another structure of this formula, one built by analogy with a form of CeAsSe, in space group Pnma. That structure has a formation energy of −1.813 eV per atom and 25.7 Å³ per atom, and is listed with 24 atoms in its primitive cell. On its own mesh of k-points, that structure's gap is 0.6 eV in r²SCAN+rVV10 (a full calculation, which looks between those k-points, may find it up to 1 eV narrower, or closed).", "No moments survive from a start with parallel spins.", "It has no gap, as the valence and conduction bands overlap, by at least 0.28 eV."]}, "run_times": {"relaxation_and_ground_state": ["The learned potential PET-MAD, first guess at the structure, which DFT may not use (6 atoms): 9 s on 4 vCPUs (Intel Xeon).", "r²SCAN+rVV10 single point, 5 runs (6 atoms): from 6 s (60 k-points, spin-polarised) to 13 s (252 k-points) on 4 vCPUs (Intel Xeon), summing to 44 s.", "r²SCAN+rVV10 relaxation (6 atoms, 120 k-points, 6 steps): 10 s on 4 vCPUs (Intel Xeon 6975P-C).", "r²SCAN+rVV10 single point with band energies, 4 runs (6 atoms, 144 k-points): from 6 s (bands at 24 k-points) to 40 s (bands at 1,329 k-points) on 4 vCPUs, summing to 73 s.", "Together these used 9.1 vCPU-minutes."]}}